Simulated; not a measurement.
{"formula": "W3FeB4", "space_group": "Pmm2", "property": "relaxed structure and formation energy", "method": {"name": "r²SCAN", "program": "our DFT code", "known_error": "On magnetic metals in our tests, it missed measured formation enthalpies by 0.08 eV per atom and volumes by 2% on average. Its competing phases and elements may have used any of our builds. Put on one zero, their energies agreed within 0.13 meV per atom in nine of ten, but about one magnetic run in fifty ended in another state."}, "notes": ["A learned potential took the relaxation's first steps, and DFT finished it. No distortion of lower symmetry was looked for, except any that an order of spins or orbitals brings, so the crystal may be unstable against one.", "The values with spin–orbit coupling rest on a further run, with no atom moved and the spins started along c. All the others leave it out. In our tests on six compounds, our DFT code and VASP differed by 0.01 eV per atom on average in the coupling's effect on the formation energy.", "The hull is built from a list of measured and predicted phases of these elements, in the same method. Most of those were relaxed by a learned potential and then loosely by DFT, which in a few left the potential's cell as it was.", "In our tests the cohesive energies of 22 transition metals missed by 0.4 eV per atom on average, and a compound carries its elements' errors in proportion.", "The states at the Fermi level are averaged over about 0.1 eV.", "A label such as W1 counts that element's sites, in the structure's order.", "The formation energy is relative to bcc W, ferromagnetic bcc Fe and α-rhombohedral B.", "Our list of phases has no other structure of this formula, so none was compared.", "r²SCAN puts the magnetic metals Cr, Fe and Co too low in energy beside many of their compounds, so one that has been made can seem unstable, most of all where that element is among its competing phases. In our tests, the formation energies of CoSb, Co₂P, Zr₂Co, HfCo₂, FeGe, FeSi and Cr₃Si lay about 0.1 to 0.2 eV per atom above measured ones, but those of Pt's alloys with Cr or Fe (CrPt₃, FePt, FePt₃ and Fe₃Pt) lay about as far below.", "r²SCAN can give a metal moments that are too large, or that the real one lacks, and can choose the wrong order."], "structure": {"cell": {"a": 3.057, "b": 3.142, "c": 8.255}, "sites": [["W", "1a", 0, 0, 0], ["W", "1b", 0, 0.5, 0.4883], ["W", "1c", 0.5, 0, 0.7021], ["Fe", "1d", 0.5, 0.5, 0.209], ["B", "1a", 0, 0, 0.2765], ["B", "1b", 0, 0.5, 0.792], ["B", "1c", 0.5, 0, 0.3999], ["B", "1d", 0.5, 0.5, 0.9176]], "relaxed_in": "r²SCAN", "before_relaxation": {"source": "a guess, made by putting other elements into another crystal's structure, and relaxing or resizing it with learned potentials", "space_group": "Pmm2", "cell": {"a": 3.057, "b": 3.136, "c": 8.25}, "sites": [["W", "1a", 0, 0, 0], ["W", "1b", 0, 0.5, 0.486], ["W", "1c", 0.5, 0, 0.7017], ["Fe", "1d", 0.5, 0.5, 0.2084], ["B", "1a", 0, 0, 0.2756], ["B", "1b", 0, 0.5, 0.7915], ["B", "1c", 0.5, 0, 0.3983], ["B", "1d", 0.5, 0.5, 0.9183]]}}, "values": {"formation_energy_eV_per_atom": -0.326, "energy_above_hull_meV_per_atom": 48, "cohesive_energy_eV_per_atom": 6.99, "band_gap_eV": 0.0, "states_at_fermi_level_per_eV_per_atom": 0.25, "unenhanced_sommerfeld_coefficient_mJ_per_K2_per_mol_of_atoms": 0.58, "density_g_per_cm3": 13.63, "volume_Å3_per_atom": 9.91, "magnetic_order": "antiferromagnetic", "kind_of_order_is_decided_in_this_method": true, "net_moment_μB_per_formula_unit": 0.0, "formation_energy_with_spin_orbit_eV_per_atom": -0.308, "band_gap_with_spin_orbit_eV": 0.0, "states_at_fermi_level_with_spin_orbit_per_eV_per_atom": 0.26, "dimensions_of_bonding": 3, "is_polar": true, "nearest_neighbours_Å": {"B–B": 1.84, "Fe–B": 2.23, "W–B": 2.28}, "neighbours": {"W1": "7 B (1 at 2.28, 4 at 2.29 and 2 at 2.33 Å), 4 Fe at 2.79 Å and 6 W (2 at 2.90, 2 at 3.06 and 2 at 3.14 Å)", "W2": "7 B (4 at 2.31, 2 at 2.35 and 1 at 2.51 Å), 2 Fe at 2.77 Å and 8 W (4 at 2.81, 2 at 3.06 and 2 at 3.14 Å)", "W3": "7 B (4 at 2.31, 2 at 2.37 and 1 at 2.49 Å) and 10 W at 2.81 to 3.14 Å", "Fe": "7 B (2 at 2.23, 4 at 2.26 and 1 at 2.40 Å) and 6 W (2 at 2.77 and 4 at 2.79 Å)", "B1": "2 B at 1.84 Å (113° apart), 4 Fe at 2.26 Å and 3 W (1 at 2.28 and 2 at 2.35 Å)", "B2": "2 B at 1.85 Å (112° apart) and 7 W (4 at 2.31, 2 at 2.33 and 1 at 2.51 Å)", "B3": "2 B at 1.84 Å (113° apart), 2 Fe at 2.23 Å and 5 W (4 at 2.31 and 1 at 2.49 Å)", "B4": "2 B at 1.85 Å (112° apart), 6 W (4 at 2.29 and 2 at 2.37 Å) and 1 Fe at 2.40 Å"}, "shortest_distances_of_other_pairs_Å": {"Fe–Fe": 3.06}, "lowest_mixture_of_other_formulas": [{"formula": "W2FeB2", "space_group": "P4/mbm", "share_of_atoms": 0.625, "formation_energy_eV_per_atom": -0.378, "structure_is_from": "the Materials Project"}, {"formula": "WB2", "space_group": "P6_3/mmc", "share_of_atoms": 0.375, "formation_energy_eV_per_atom": -0.367, "structure_is_from": "our own calculations"}], "energy_above_that_mixture_meV_per_atom": 48}, "notes_on_the_results": {"notes": ["The relaxed crystal is itself among the listed phases, one built by analogy with a form of W₃MnB₄.", "Its electrons could fill whole bands, but these overlap the next by at least 1.33 eV."]}, "run_times": {"relaxation_and_ground_state": ["The learned potential PET-OMat, first guess at the structure, which DFT may not use (8 atoms): 9 s on 4 vCPUs (AMD EPYC).", "Our DFT code, r²SCAN single point, 18 runs: from 9 s (8 atoms, 384 k-points, light settings) to 33 s (16 atoms, 168 k-points, spin-polarised, light settings) on 4 vCPUs (AMD EPYC), summing to 6.0 min.", "Our DFT code, r²SCAN single point, 12 runs (spin-polarised): from 9 s (16 atoms, 243 k-points, light settings) to 32 s (32 atoms, 120 k-points, light settings) on 16 vCPUs (AMD EPYC), summing to 3.5 min.", "Our DFT code, r²SCAN relaxation, 4 runs (spin-polarised): from 14 s (8 atoms, 432 k-points, 6 steps) to 29 s (16 atoms, 216 k-points, 6 steps) on 16 vCPUs (AMD EPYC), summing to 90 s.", "Our DFT code, r²SCAN single point with band energies (16 atoms, 512 k-points, bands at 246 k-points, spin-polarised): 45 s on 16 vCPUs (AMD EPYC).", "Our DFT code, r²SCAN single point with density of states (16 atoms, 128 k-points, 1,024-point k-mesh for the density of states, spin-polarised): 27 s on 16 vCPUs (AMD EPYC).", "Our DFT code, r²SCAN+SOC single point with density of states (16 atoms, 128 k-points, 1,024-point k-mesh for the density of states): 52 s on 16 vCPUs (AMD EPYC).", "Together these used 2.3 vCPU-hours."]}}